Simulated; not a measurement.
{"formula": "Ca3IrGa3", "space_group": "C2/m", "property": "relaxed structure and formation energy", "method": {"name": "r²SCAN", "program": "dft", "known_error": "On alloys and other crystals with few anions or none in our tests, it missed measured formation enthalpies by 0.05 eV per atom and volumes by 1.5% on average. Its competing phases and elements may have used any of our builds. Put on one zero, their energies agreed within 0.13 meV per atom in nine of ten, but about one magnetic run in fifty ended in another state."}, "notes": ["A learned potential took the relaxation's first steps, and DFT finished it. No distortion of lower symmetry was looked for, except any that an order of spins or orbitals brings, so the crystal may be unstable against one.", "The values with spin–orbit coupling rest on a further run, with no atom moved. All the others leave it out.", "The hull is built from a list of measured and predicted phases of these elements, in the same method. Most of those were relaxed by a learned potential and then loosely by DFT, which in a few left the potential's cell as it was.", "In our tests the cohesive energies of 22 transition metals missed by 0.4 eV per atom on average, and a compound carries its elements' errors in proportion.", "The states at the Fermi level are averaged over about 0.1 eV.", "A label such as Ca1 counts that element's sites, in the structure's order.", "The formation energy is relative to fcc Ca, fcc Ir and α-Ga.", "Our list of phases has no other structure of this formula, so none was compared."], "values": {"formation_energy_eV_per_atom": -0.592, "energy_above_hull_meV_per_atom": 36, "cohesive_energy_eV_per_atom": 3.72, "band_gap_eV": 0.0, "states_at_fermi_level_per_eV_per_atom": 0.63, "unenhanced_sommerfeld_coefficient_mJ_per_K2_per_mol_of_atoms": 1.5, "density_g_per_cm3": 5.3, "volume_Å3_per_atom": 23.33, "magnetic_order": "none", "formation_energy_with_spin_orbit_eV_per_atom": -0.586, "band_gap_with_spin_orbit_eV": 0.0, "states_at_fermi_level_with_spin_orbit_per_eV_per_atom": 0.63, "dimensions_of_bonding": 3, "is_polar": false, "nearest_neighbours_Å": {"Ir–Ga": 2.48, "Ga–Ga": 2.56, "Ca–Ga": 3.04}, "neighbours": {"Ca1": "7 Ga at 3.14 to 3.31 Å, 4 Ir (2 at 3.15, 1 at 3.18 and 1 at 3.20 Å) and 3 Ca (1 at 3.56 and 2 at 3.71 Å)", "Ca2": "7 Ga (3 at 3.15, 2 at 3.17 and 2 at 3.30 Å) and 6 Ca at 3.69 to 3.89 Å", "Ca3": "6 Ga at 3.04 to 3.30 Å, 2 Ir at 3.38 Å and 6 Ca at 3.71 to 3.89 Å", "Ir": "4 Ga (1 at 2.48, 2 at 2.50 and 1 at 2.52 Å) and 6 Ca at 3.15 to 3.38 Å", "Ga1": "3 Ir (2 at 2.50 and 1 at 2.52 Å), 1 Ga at 3.03 Å and 6 Ca at 3.04 to 3.31 Å", "Ga2": "2 Ga at 2.56 and 2.58 Å (116° apart) and 7 Ca (3 at 3.15, 2 at 3.17 and 2 at 3.18 Å)", "Ga3": "1 Ir at 2.48 Å, 1 Ga at 2.58 Å (Ir–Ga–Ga 124°) and 7 Ca (2 at 3.05, 2 at 3.18 and 3 at 3.30 Å)"}, "shortest_distances_of_other_pairs_Å": {"Ir–Ir": 3.49}, "lowest_mixture_of_other_formulas": [{"formula": "Ca3Ir2Ga3", "space_group": "Pnma", "share_of_atoms": 0.471, "formation_energy_eV_per_atom": -0.697, "structure_is_from": "the Materials Project"}, {"formula": "Ca8Ga7", "space_group": "P2_13", "share_of_atoms": 0.378, "formation_energy_eV_per_atom": -0.519, "structure_is_by_analogy": true}, {"formula": "Ca2IrGa3", "space_group": "P6_3/mmc", "share_of_atoms": 0.151, "formation_energy_eV_per_atom": -0.687, "structure_is_from": "Alexandria"}], "energy_above_that_mixture_meV_per_atom": 36}, "structure": {"cell": {"a": 10.775, "b": 4.441, "c": 14.603, "beta": 110.79}, "sites": [["Ca", "4i", 0.0248, 0, 0.3857], ["Ca", "4i", 0.1042, 0, 0.9235], ["Ca", "4i", 0.2529, 0, 0.2346], ["Ir", "4i", 0.26, 0, 0.5945], ["Ga", "4i", 0.3496, 0, 0.4568], ["Ga", "4i", 0.3962, 0, 0.9221], ["Ga", "4i", 0.4377, 0, 0.7583]], "relaxed_in": "r²SCAN", "before_relaxation": {"source": "a calculated one from the Alexandria database", "space_group": "C2/m", "cell": {"a": 11.117, "b": 4.238, "c": 14.964, "beta": 108.52}, "sites": [["Ca", "4i", 0.0175, 0, 0.3849], ["Ca", "4i", 0.112, 0, 0.9222], ["Ca", "4i", 0.246, 0, 0.238], ["Ir", "4i", 0.2703, 0, 0.6151], ["Ga", "4i", 0.3323, 0, 0.4619], ["Ga", "4i", 0.3979, 0, 0.9231], ["Ga", "4i", 0.4607, 0, 0.7651]]}}, "notes_on_the_results": {"notes": ["No moments survive from a start with parallel spins."]}, "run_times": {"relaxation_and_ground_state": ["The learned potential PET-MAD, first guess at the structure, which DFT may not use (14 atoms): 13 s on 4 vCPUs (AMD EPYC).", "r²SCAN single point, 2 runs (14 atoms): 24 s (120 k-points, light settings) and 27 s (36 k-points, spin-polarised) on 4 vCPUs (AMD EPYC).", "r²SCAN single point, 2 runs (14 atoms): 11 s (120 k-points, spin-polarised, light settings) and 15 s (288 k-points) on 16 vCPUs (AMD EPYC).", "r²SCAN relaxation (14 atoms, 120 k-points, 13 steps): 29 s on 16 vCPUs (AMD EPYC).", "r²SCAN single point with band energies (14 atoms, 144 k-points, bands at 232 k-points): 37 s on 16 vCPUs (AMD EPYC).", "r²SCAN single point with density of states (14 atoms, 98 k-points, 784-point k-mesh for the density of states): 19 s on 16 vCPUs (AMD EPYC).", "r²SCAN+SOC single point with density of states (14 atoms, 98 k-points, 784-point k-mesh for the density of states): 82 s on 16 vCPUs (AMD EPYC).", "Together these used 56 vCPU-minutes."]}}